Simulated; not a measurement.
{"formula": "CuGaZrSe3", "space_group": "Cmcm", "property": "electric field gradients and quadrupole couplings", "method": {"name": "r²SCAN", "program": "dft", "known_error": "In our tests on 74 crystals, 83 quadrupole couplings of various elements lay typically 10% from the measured ones, and within 25% four times in five, though small ones can be far off."}, "notes": ["The gradients are for atoms at rest. Vzz is the tensor's principal value of largest size. A coupling is the size of eQVzz/h, for the isotope's tabulated quadrupole moment Q (Stone, IAEA, INDC(NDS)-0833, 2021). A site's number counts its element's sites in the structure's order.", "The remaining notes are on the crystal's structure and ground state.", "r²SCAN puts Cu's and Ag's filled d levels too high, so such a compound's gap is typically 0.6 to 1.1 eV too narrow, and can close."], "caution": "Some of these results are doubtful; see the notes after them.", "structure": {"cell": {"a": 3.827, "b": 13.729, "c": 10.093}, "sites": [["Cu", "4c", 0, 0.4672, 0.25], ["Ga", "4c", 0, 0.7546, 0.25], ["Zr", "4a", 0, 0, 0], ["Se", "4c", 0, 0.0774, 0.25], ["Se", "8f", 0, 0.3658, 0.0568]], "relaxed_in": "r²SCAN", "starting_structure": "a calculated one from the Alexandria database"}, "values": {"sites": {"Cu": {"Vzz_1e21_V_per_m2": 0.72, "asymmetry": 0.62, "Vzz_axis": "along c", "isotope": "63Cu", "quadrupole_coupling_size_MHz": 3.82, "highest_NQR_line_MHz": 2.03}, "Ga": {"Vzz_1e21_V_per_m2": 1.06, "asymmetry": 0.48, "isotope": "69Ga", "quadrupole_coupling_size_MHz": 4.37, "highest_NQR_line_MHz": 2.27}, "Zr": {"Vzz_1e21_V_per_m2": 2.69, "asymmetry": 0.82, "isotope": "91Zr", "quadrupole_coupling_size_MHz": 11.5, "highest_NQR_line_MHz": 3.12}, "Se1": {"Vzz_1e21_V_per_m2": -5.37, "asymmetry": 0.09}, "Se2": {"Vzz_1e21_V_per_m2": 5.88, "asymmetry": 0.23}}}, "ground_state": {"method": "r²SCAN", "program": "dft", "energy_above_hull_meV_per_atom": 135, "magnetic_order": "none"}, "notes_on_the_results": {"notes": ["By Löwdin's projections, Cu's d orbitals hold 9.74 electrons, and dxy + dx²−y² − (dxz + dyz)/2 − dz² is +0.04, with z along the axis of Vzz. These counts move charge from anions to cations, so they compare only between sites with like neighbours, and to about 0.03 electron. A positive imbalance makes Vzz more positive, but uneven p orbitals, which aren't counted, often outweigh it.", "Where the asymmetry is near 1, Vzz's sign and axis say little."]}, "run_times": {"this_property": ["r²SCAN single point with electric field gradients (12 atoms, 160 k-points): 31 s on 4 vCPUs (AMD EPYC).", "r²SCAN single point (12 atoms, 160 k-points): 44 s on 4 vCPUs (AMD EPYC).", "Together these used 5.0 vCPU-minutes."]}}